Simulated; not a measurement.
{"step": "CH2NH* → CHNH* + H*", "face": "NbSi₂(10-12)", "about": "Part of a network of reactions for the thermal atomic layer deposition of NbSi2 on itself. The slab was cut from the crystal at rev-vdW-DF2's lattice (a = 4.810, c = 6.607 Å), and is 7.6 Å thick, with its lowest 52% of atoms held and Si outermost. In rev-vdW-DF2 it had the lowest surface energy, by only 1 to 3%, of 24 endings of 6 low-index faces that aren't polar, each in its smallest cell, at chemical potentials midway between those of the film's equilibria with its two neighbouring solids. In rev-vdW-DF2's tests of this slab with Cl, CO and an adatom, a finer k-mesh than the energies' moved an energy of adsorption by up to 0.006 eV (0.5%), a wider cell (where the site was the same) by 0.01 eV (1.0%), and more held layers by 0.03 eV (2.5%), where the percentages are of those energies' mean size.", "method": "Plane-wave PAW DFT in our DFT code. rev-vdW-DF2 made the structures and vibrations, from starts that learned potentials proposed, and r²SCAN+rVV10, optB88-vdW and RPBE are single points on those structures. optB88-vdW is close kin to rev-vdW-DF2, so their agreement shows little, and RPBE has no dispersion, so it binds large fragments too weakly. A star marks what is adsorbed. Each fragment is alone in its cell on a clean face, where a film that grows is crowded and rough. Energies are electronic, with no zero-point energy unless they say so. The slab is Nb27Si60, with its lowest 45 atoms held, in a cell of 1.53 nm² by 22.5 Å, with a dipole correction. Its k-mesh is 2×2 shifted for structures and 3×3 shifted for energies, which are extrapolated from a Gaussian smearing of 0.2 eV. Each energy had a search for lower electronic states. rev-vdW-DF2's also tested for a magnet, and the other methods have spin only where it found one. Wavenumbers are with the slab held still, so by the reduced mass the stretch of a bond to one of its atoms is too low, by up to about half where that atom is much the lighter. Reactants and products are each at their lowest found, and apart, from runs that aren't among those timed here. Free molecules and solids were relaxed in rev-vdW-DF2 too, in cells and meshes of their own, and each method has one cutoff for them and the slab. Atoms count as bonded within 1.22 times the sum of their covalent radii plus 0.1 Å, and hollows of different stacking aren't told apart.", "search": "The learned potential PET-MAD began 18 scans and 40 guesses with the bonds half made, and refined the lowest, which it also tried at 24 other places. Another learned potential climbed from 32 copies of the lowest tops. DFT tried 3 of the lowest paths, and a lower one may exist. Moves between sites and conformers are taken to be faster than the step. One calculator jumped between all these structures, which is the likely cause of any warning on its trajectory's energy.", "known_errors": ["Against 15 barriers of small molecules on Ru, Rh, Ir and NiAl, derived from measurements (three are those of functionals that match molecular beams, one of them RPBE), the mean absolute error was 0.41 eV (46% of the mean size) in rev-vdW-DF2, 0.50 (55%) in r²SCAN+rVV10, 0.35 (39%) in optB88-vdW and 0.16 (18%) in RPBE. On average rev-vdW-DF2 put the 7 from the gas 0.56 eV (77%) too low, the 5 splittings on the surface 0.29 eV (31%) too low and the 3 recombinations 0.28 eV (22%) too high. In rev-vdW-DF2, 29 differences between them of over 0.2 eV (0.87 on average) were 58% off, and 86% had the right sign. So rev-vdW-DF2 missed our pass mark (0.2 eV and 25%, with differences under 50% off and 85% right in sign). RPBE met it. Trends between faces are barely tested. No measured case had a halogen, a precursor or a large ligand, or was on Mo or a silicide.", "A random 162 steps were searched again on PET-MAD alone, about three times as hard and from another seed. In rev-vdW-DF2 its top was over 0.1 eV lower (about 14% of a typical barrier) in 24, and that much higher in 11. Only 10 of the lower ones were converged saddles that lead to the products, and those were at most 0.5 eV lower.", "As a test of the program alone, VASP made r²SCAN+rVV10 single points on the same structures for 1099 steps of smaller fragments without spin. Its barriers differed from our DFT code's by a mean 0.004 eV (0.6% of their mean size), and by at most 0.03."], "outcome": "The top is a saddle that was converged on DFT's forces, with a negative curvature along its mode. DFT relaxations from its two sides gave the structures before and after it. Those could stop at 0.05 eV/Å, so either may be a shelf and no true minimum.", "top_above_the_reactants_eV": {"rev-vdW-DF2": 0.65, "r²SCAN+rVV10": 0.69, "optB88-vdW": 0.7, "RPBE": 0.79, "range": "0.14 eV, 20% of their mean size (0.05 eV without RPBE)"}, "top_above_the_free_molecule_eV": {"rev-vdW-DF2": -1.27, "r²SCAN+rVV10": -1.4, "optB88-vdW": -1.17, "RPBE": -0.34, "range": "1.06 eV, 101% of their mean size (0.23 eV without RPBE)", "signs": "agree"}, "reaction_energy_eV": {"rev-vdW-DF2": -0.07, "r²SCAN+rVV10": -0.05, "optB88-vdW": -0.05, "RPBE": 0.03, "range": "0.10 eV, of values near zero (0.02 eV without RPBE)", "signs": "too near zero to tell"}, "rates": {"about": "By transition-state theory, at kT/h over the highest in free energy of the top and the two sides, with no tunnelling, diffusion or count of equivalent paths. Where two fragments meet, a constant is per site, and is to be multiplied by both coverages. The adsorbate's atoms vibrate harmonically on a rigid slab, with imaginary modes and those under 50 cm⁻¹ raised to that, which understates the entropy of what is loosely bound.", "°C": [200, 300, 400], "forward": {"rev-vdW-DF2_zero_point_change_to_the_top_eV": -0.16, "rev-vdW-DF2_prefactor_over_the_top_at_300_°C_per_s": "5.8e+12", "log10_rate_constant_per_s": {"rev-vdW-DF2": [7.6, 8.5, 9.2], "r²SCAN+rVV10": [7.1, 8.1, 8.9], "optB88-vdW": [6.9, 8.0, 8.8], "RPBE": [6.0, 7.2, 8.1], "range": [1.6, 1.3, 1.1], "range_without_RPBE": [0.7, 0.5, 0.4]}}, "backward": {"rev-vdW-DF2_zero_point_change_to_the_top_eV": -0.05, "rev-vdW-DF2_prefactor_over_the_top_at_300_°C_per_s": "8.1e+12", "log10_rate_constant_per_s": {"rev-vdW-DF2": [5.8, 7.1, 8.0], "r²SCAN+rVV10": [5.5, 6.9, 7.8], "optB88-vdW": [5.4, 6.7, 7.7], "RPBE": [5.3, 6.7, 7.7], "range": [0.5, 0.4, 0.3], "range_without_RPBE": [0.4, 0.4, 0.3]}}, "from_the_gas": {"about": "Of an ideal gas that is trapped at every collision, and then either leaves or takes this step, on 15 sites a nm².", "collisions_per_site_and_s_at_10_Pa": [15000.0, 14000.0, 13000.0], "log10_chance_per_collision": {"rev-vdW-DF2": [0.0, 0.0, 0.0], "r²SCAN+rVV10": [0.0, 0.0, 0.0], "optB88-vdW": [0.0, 0.0, 0.0], "RPBE": [-0.8, -1.4, -1.9], "range": [0.8, 1.4, 1.9], "range_without_RPBE": [0.0, 0.0, 0.0]}}}, "in_rev-vdW-DF2": {"apart": {"CH2NH*": "C to 1 Si; N to 1 Nb and 1 Si", "CHNH*": "C to 1 Nb and 1 Si; N to 1 Nb and 1 Si", "H*": "H to 1 Nb and 1 Si"}, "along_the_path": {"before": {"eV_against_the_top_on_the_structures_mesh": -0.64, "parting_C1–H2_Å": 1.14, "bonded": "C to 1 Nb and 1 Si; H to 1 Nb; N to 1 Nb and 1 Si"}, "top": {"eV_against_the_top_on_the_structures_mesh": 0.0, "parting_C1–H2_Å": 1.71, "bonded": "C to 1 Nb and 1 Si; H to 1 Nb; N to 1 Nb and 1 Si"}, "after": {"eV_against_the_top_on_the_structures_mesh": -0.33, "parting_C1–H2_Å": 2.6, "bonded": "C to 1 Nb and 1 Si; H to 1 Nb and 1 Si; N to 1 Nb and 1 Si"}}, "at_the_top": {"bonds_to_the_slab_Å": {"C1–Si(s)": [1.92], "C1–Nb(s)": [2.44], "H2–Nb(s)": [1.89], "N4–Si(s)": [1.88], "N4–Nb(s)": [2.38]}, "own_bonds_Å": {"C1–H3": 1.1, "C1–N4": 1.47, "N4–H5": 1.03}, "bader_charge_e": -1.71, "bader_charges_e": {"C1": -0.53, "H2": -0.22, "H3": 0.05, "N4": -1.39, "H5": 0.37}, "work_function_eV": {"clean": 4.98, "with_it": 4.66}, "d_band_centre_of_the_bonded_atoms_when_clean_eV": 0.6, "largest_move_of_a_slab_atom_Å": 0.33, "wavenumbers_cm-1": "946i 296 324 427 461 610 683 732 884 904 1137 1277 1491 3006 3339", "structure_Å": "C1 0.00 0.00 0.61; H2 -0.39 -1.66 0.49; H3 0.18 -0.15 1.68; N4 -1.33 0.56 0.32; H5 -1.92 0.58 1.16; Nb(s) 0.52 -1.60 -1.16; Si(s) 1.35 0.94 -0.38; Nb(s) -2.45 -0.42 -1.54; Si(s) -1.44 2.17 -0.64"}}, "notes": ["No barrier was sought between the gas and its adsorbed state."], "run_times": ["a search for a fragment's poses with the learned potential PET-MAD (92 atoms): 197 s on 16 vCPUs (AMD EPYC).", "a search for a step's saddles with the learned potential PET-MAD (92 atoms): 422 s on 16 vCPUs (Intel Xeon).", "rev-vdW-DF2 search for a saddle and its ends in our DFT code, with the learned potential PET-MAD choosing the steps (92 atoms): 816 s on 16 vCPUs (Intel Xeon).", "rev-vdW-DF2 relaxation of a slab in our DFT code (87 atoms): 33 s on 16 vCPUs (AMD EPYC).", "rev-vdW-DF2 single point on a slab in our DFT code, with a search for lower electronic states, 3 runs (87 to 92 atoms): 16 to 571 s each on 16 vCPUs (AMD EPYC, Intel Xeon).", "r²SCAN+rVV10 single point on a slab in our DFT code, with a search for lower electronic states, 2 runs (87 to 92 atoms): 112 to 126 s each on 16 vCPUs (AMD EPYC).", "optB88-vdW single point on a slab in our DFT code, with a search for lower electronic states, 2 runs (87 to 92 atoms): 36 to 133 s each on 16 vCPUs (AMD EPYC, Intel Xeon).", "RPBE single point on a slab in our DFT code, with a search for lower electronic states, 2 runs (87 to 92 atoms): 31 to 67 s each on 16 vCPUs (AMD EPYC).", "searches for saddles and their ends with a learned potential, and not DFT (92 atoms): 23 s on one shared H100.", "rev-vdW-DF2 force constants of an adsorbate by finite differences in our DFT code (92 atoms): 357 s on 16 vCPUs (AMD EPYC)."]}